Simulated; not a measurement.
{"formula": "RbLa2Br7", "space_group": "Cmmm", "property": "spin–orbit splittings at the band edges", "method": {"name": "r²SCAN with spin–orbit coupling", "program": "dft", "known_error": "In our tests on 11 semiconductors with no atom heavier than tellurium, r²SCAN's split-off energies were typically 5% under the measured ones (in Carrier and Wei, arXiv:cond-mat/0403409), while its gaps are usually too narrow, and its spin splittings have had only one test against measurement (Sakano et al., arXiv:1205.3005)."}, "notes": ["The bands, and so the gap, were made self-consistent with spin–orbit coupling, with no atom moved.", "The crystal has an inversion, which with time reversal keeps every level twofold, so no band's spins are split.", "Coordinates of k are in the reciprocal axes of the conventional cell.", "The remaining notes are on the crystal's structure and ground state.", "The gap of a halide in r²SCAN+rVV10 is typically 25 to 35% too narrow, by our tests."], "values": {"r²SCAN_gap_without_the_coupling_eV": 3.6, "r²SCAN_gap_with_the_coupling_eV": 3.43, "valence_top_at": "Γ", "conduction_bottom_at": "zone-boundary point k = (0, 0, 0.5)", "valence_spin_splitting_meV": 0, "valence_spin_splitting_coefficient_α_eV_Å": 0, "conduction_spin_splitting_meV": 0, "conduction_spin_splitting_coefficient_α_eV_Å": 0}, "structure": {"cell": {"a": 9.3, "b": 14.735, "c": 5.805}, "sites": [["Rb", "2a", 0, 0, 0], ["La", "4j", 0, 0.3004, 0.5], ["Br", "2c", 0.5, 0, 0.5], ["Br", "4i", 0, 0.2763, 0], ["Br", "8q", 0.1887, 0.134, 0.5]], "relaxed_in": "r²SCAN+rVV10", "starting_structure": "a calculated one from the Alexandria database"}, "ground_state": {"method": "r²SCAN+rVV10", "program": "dft", "energy_above_hull_meV_per_atom": 97, "magnetic_order": "none"}, "notes_on_the_results": {"notes": ["Without the coupling, neither edge is a threefold level that lies clear of the other bands, so no split-off energy is given."]}, "run_times": {"this_property": ["r²SCAN single point, 2 runs (10 atoms): 6 s (96 k-points) and 8 s (24 k-points) on 4 vCPUs.", "r²SCAN single point with band energies, 2 runs (10 atoms, 24 k-points): 8 s (bands at 35 k-points) and 16 s (bands at 48 k-points) on 4 vCPUs.", "r²SCAN+SOC single point with band energies (10 atoms, 24 k-points, with a search for the band edges over many further k-points): 8 s on 16 vCPUs (Intel Xeon).", "Together these used 4.7 vCPU-minutes."]}}